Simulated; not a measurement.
{"formula": "PrYbSe3", "space_group": "Cmcm", "property": "electric field gradients and quadrupole couplings", "method": {"name": "r²SCAN+rVV10", "program": "our DFT code", "known_error": "In our tests on 74 crystals, none a known magnet or with a U, 83 quadrupole couplings lay typically 10% from the measured ones, but small ones can be far off, and in four salts with nearly degenerate d orbitals Fe's Mössbauer splittings were mostly 1.6 to 3 times too large."}, "notes": ["The gradients are for atoms at rest. Vzz is the tensor's principal value of largest size. A site's number counts its element's sites in the structure's order.", "Spin–orbit coupling is left out, which can move the gradients at and beside Yb. In our tests it moved some heavy elements' by next to nothing, and Bi's in Bi₂Se₃ by over half.", "The gradients are those of the magnetic state, whose order, uneven filling of the orbitals or slight distortion can give a site a gradient or an asymmetry that the structure's symmetry forbids. Where it makes a site's atoms differ, the largest is given.", "In our tests on five metals of lanthanides with 4f in the core, each relaxed in both codes, our DFT code's and VASP's gradients at atoms other than the lanthanide and Pt differed by up to a quarter, and small ones and their asymmetries by more.", "The remaining notes are on the crystal's structure and ground state.", "One compound that might be among its lowest competing phases, Pr₄Yb₁₁Se₂₂ (structure by analogy, space group C2/m, with 37 atoms in its primitive cell), went uncalculated, so the energy above the hull may be too low.", "Pr is calculated as trivalent, with its 4f electrons held in the core, so their moment and levels are left out. Its PAW file is pslibrary's, regenerated with an added f projector that was set by agreement with VASP.", "r²SCAN binds trivalent Yb too weakly, by about 0.6 eV for each Yb atom beyond its usual error, and divalent YbCl₂ by 0.4, in our tests against measurement. It also puts Yb's filled 4f levels too high, which narrows the gap of a compound of divalent Yb or closes it.", "The ground state's values with spin–orbit coupling are our DFT code's without it, plus the changes that VASP finds in r²SCAN, since our DFT code can't add it with our PAW files that hold 4f electrons in the core.", "r²SCAN+rVV10 can give a metal moments that are too large, or that the real one lacks, and can choose the wrong order."], "caution": "The crystal's structure or ground state is in some doubt; see the notes after the results.", "values": {"sites": {"Pr": {"Vzz_1e21_V_per_m2": null}, "Yb": {"Vzz_1e21_V_per_m2": null}, "Se1": {"Vzz_1e21_V_per_m2": 3.83, "asymmetry": 0.61, "Vzz_axis": "along b"}, "Se2": {"Vzz_1e21_V_per_m2": 2.7, "asymmetry": 0.14, "Vzz_axis": "at 82° to its shortest bond (to Yb)"}}}, "structure": {"cell": {"a": 4.052, "b": 13.069, "c": 9.968}, "sites": [["Pr", "4c", 0, 0.2522, 0.25], ["Yb", "4a", 0, 0, 0], ["Se", "4c", 0, 0.9153, 0.25], ["Se", "8f", 0, 0.3553, 0.5643]], "relaxed_in": "r²SCAN+rVV10", "starting_structure": "a measured one from the Crystallography Open Database"}, "ground_state": {"method": "r²SCAN+rVV10", "program": "our DFT code", "energy_above_hull_meV_per_atom": 31, "magnetic_order_without_the_4f_moments_of_Pr": "antiferromagnetic"}, "notes_on_the_results": {"notes": ["In 10²¹ V/m², Vzz comes out as −7.47 (asymmetry 0.60) at Pr. That isn't given as a value, since the 4f electrons are frozen as a round shell, which leaves out their own gradient.", "In 10²¹ V/m², Vzz comes out as +3.69 (asymmetry 0.14) at Yb. That isn't given as a value, since the f shell may be partly filled, and this calculation can't be relied on for which of its orbitals are filled.", "By Löwdin's projections, Se1's p orbital along the axis of Vzz holds 1.51 electrons, and the two across it 1.56 each on average; Se2's p orbital along the axis of Vzz holds 1.53 electrons, and the two across it 1.56 each on average. These counts move charge from anions to cations, so they compare only between sites with like neighbours, and to about 0.03 electron. In our tests an imbalance of under 0.2 electron followed the gradient poorly.", "The remaining notes are on the crystal's structure and ground state.", "With an open 4f shell on Yb, the crystal may really have a gap: in our tests r²SCAN left none in NaYbS₂, to which HSE06 gave 2.2 eV.", "Spin–orbit coupling takes the ground state's density of states at the Fermi level from 0.30 to 0.45 per eV per atom."]}, "run_times": {"this_property": ["Our DFT code, r²SCAN+rVV10 single point with electric field gradients, 2 runs (20 atoms, spin-polarised): 3.7 min (180 k-points) and 8.8 min (392 k-points) on 16 vCPUs (AMD EPYC).", "Our DFT code, r²SCAN+rVV10 single point (20 atoms, 200 k-points, spin-polarised): 3.6 min on 16 vCPUs (AMD EPYC).", "Together these used 4.3 vCPU-hours."]}}